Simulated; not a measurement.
{"formula": "Y2PtCu", "space_group": "Pmn2_1", "property": "optical response and colour of a metal", "method": {"name": "r²SCAN", "program": "dft", "known_error": "In our tests on 21 metals, its reflectance near 633 nm missed the measured one by 4 percentage points in the median, but by 19 to 28 in copper, TiN and AuAl₂, and in an earlier test by 38 in VN."}, "notes": ["The spectrum is that of independent particles, without local fields or spin–orbit coupling. The free electrons' damping isn't calculated, but taken as 0.1 eV. The transitions between bands are smeared by 0.1 eV, and their lifetimes, which would smooth peaks and dips, are left out.", "A reflectance is a flat surface's at normal incidence, and the colour is that of its mirror reflection in daylight. They and ε are means over polarisations. The film is free-standing and has that mean ε, and the sunlight is AM1.5G. The sphere is far smaller than the wavelength, and a value for a range is a mean over photon energy.", "r²SCAN puts the filled d bands of Cu too high, so any transitions from them begin too low, in a true metal by some tenths of an eV.", "The lowest plasmon is taken as the first energy at which ε₁ rises through zero with an ε₂ under 2, or under 5 if that zero is sharp. The strongest peak of energy loss can lie far higher. Over 8 eV ε₁ often grazes zero, so the plasmon can be many eV wide, and another zero could have counted. Its energy hasn't been tested against measurement."], "structure": {"cell": {"a": 4.452, "b": 7.141, "c": 5.491}, "sites": [["Y", "2a", 0, 0.0627, 0], ["Y", "2a", 0, 0.5706, 0.2239], ["Pt", "2a", 0, 0.2161, 0.4973], ["Cu", "2a", 0, 0.7105, 0.7275]], "relaxed_in": "r²SCAN", "starting_structure": "a calculated one from the Open Quantum Materials Database"}, "values": {"unscreened_plasma_energy_of_free_electrons_eV": 3.43, "least_unscreened_plasma_energy_over_polarisations_eV": 3.05, "polarisation_of_plasmon_and_onset": "along b", "lowest_plasmon_eV": 12.6, "interband_onset_eV": null, "reflectance_percent": {"450 nm": 42, "550 nm": 46, "633 nm": 56, "650 nm": 58}, "permittivity_at_633_nm": {"ε1": -5.4, "ε2": 12}, "interband_ε2": {"0.5 eV": 71, "0.75 eV": 55, "1 eV": 38, "1.25 eV": 28, "1.5 eV": 22, "2 eV": 11, "3 eV": 9.8, "5 eV": 6.5}, "plasmonic_quality_−ε1/ε2_at_633_nm": 0.46, "colour_CIELAB": {"L*": 75, "a*": 5, "b*": 6, "C*": 8}, "sunlight_absorbed_by_an_opaque_piece_percent": 41, "daylight_through_a_10_nm_film_percent": 39, "width_of_hyperbolic_range_eV": 0.0, "absorption_of_a_small_sphere_in_water_um2_per_um3": {"400 to 700 nm": 23, "700 to 1350 nm": 5.8}, "mean_interband_ε2_from_800_to_2500_nm": 41}, "ground_state": {"method": "r²SCAN", "program": "dft", "energy_above_hull_meV_per_atom": 0, "magnetic_order": "none"}, "notes_on_the_results": {"notes": ["The free electrons' plasma energy is 3.43 eV (3.5 along a, 3.7 along b and 3.1 along c). The plasmon is given for light polarised along b, where the crystal conducts best. That polarisation's ε₁ first rises through zero at 3.41 eV, but with an ε₂ of 6.8 that is too damped to count as a plasmon. The lowest zero that is sharp, or has little loss, is the plasmon at 12.60 eV.", "For light polarised along b, the ε₂ of the transitions between bands is already over 1 at 0.3 eV, the lowest energy that is looked at, so no onset is given. A clear window, in which it stays under 1 just above the plasmon, is looked for only where the plasmon lies under 5 eV.", "At 633 nm, depending on the polarisation, it reflects 51% along a, 59% along b and 59% along c, a contrast of 8 points.", "The absorption of a small sphere of it in water has no strong, clear peak between 0.5 and 5 eV, but rises to 72 μm² per μm³ by 5 eV. The sphere's plasmon needs ε₁ near −3.5 and a small ε₂.", "From 2.23 eV to 3.77 eV, ε₁ is negative for one polarisation and positive for another, and that is the widest of several such stretches. But to count as hyperbolic it has to be larger in size than ε₂ in both, and no such range is 0.05 eV wide. Within that stretch it comes nearest at 2.56 eV, where ε is 2.4 + 9.1i along a, −3.4 + 8.5i along b and −0.64 + 12i along c."]}, "run_times": {"this_property": ["r²SCAN single point with independent-particle optics (8 atoms, 336 k-points, 168-point k-mesh for the optics, 140 bands, k·p interpolation between the k-points): 2.5 min on 4 vCPUs (AMD EPYC)."]}}